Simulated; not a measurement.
{"material": "Fm-3m Pd(110) on Pbcn Mo₂C(101)", "family": "joints between two conductors", "design": {"substrate": "Mo2C", "film": "Pd", "fit": 1}, "method": "One abrupt interface between two stoichiometric slabs in vacuum, at 0 K, with the film strained to the substrate. Indices are on the axes of each space group's standard setting. Each crystal was relaxed beforehand in r²SCAN+rVV10 in VASP. The learned potential PET-MAD ranked its faces and endings, and with D3 chose the arrangement, and but for magnetic metals and some other magnets set the film's thinning and inner displacements and each slab's far face, which DFT holds as they are. r²SCAN+rVV10 in our DFT code (PAW, 480 eV, dipole correction) relaxed up to 6 Å on each side of the interface, and the same atoms of each slab alone, for up to three pairs of endings. The values are those of the pair with the highest work of separation less the cost of its two cuts, which is the potential's less what the bare slabs gain in DFT.", "check_against_measurements": {"summary": "The works were compared with published values for 30 pairs. The 6 pairs of solid elements, whose values rest on estimated surface energies, were 0.27 J/m² off (root mean square), but the 24 of a metal on a carbide, nitride or boride, mostly measured as liquid drops and then raised by 28% (the median by which the solid metals' calculated surface energies exceed their liquids' measured surface tensions), were 1.3 J/m² too high on average, and their differences hardly beat predicting none (1.15 against 1.26 J/m²). The work functions of 41 faces, nearly all of elements, were 0.31 eV off, and 0.11 eV too low on average. Works between other compounds, and the distance, are unchecked. About a fifth of the library was added after this comparison: most of its magnets, ordered alloys and semimetals, every crystal of over 24 atoms, and those with Pr, Nd or a noble gas.", "properties": {"work of separation": {"bar": "missed, with an error in a change of 1.18 J/m², against a bar of 0.45 and 1.44 for predicting no change", "least_change_taken_as_resolved": "1.45 J/m²"}, "contact potential": {"bar": "missed, with an error in a change of 0.41 eV, against a bar of 0.30 and 0.82 for predicting no change", "least_change_taken_as_resolved": "0.45 eV"}}}, "warnings": ["Nothing tests how far the two crystals would react in time, or whether this interface could be grown. Other faces, endings or oxygen contents can give very different values."], "caution": "Some of these results are doubtful; see the notes after them.", "substrate": {"formula": "Mo2C", "space_group": "Pbcn", "lattice_lengths_A": [4.721, 6.046, 5.207], "face": "(101)", "cells_in_the_ending": 1, "outer_planes_before_relaxing": "Mo, Mo₂C₂ at 1.3 Å, Mo₂ at 1.7 Å, Mo₂C₂ at 3.1 Å (the cut goes through a plane of Mo₂C₂, and leaves it partly filled, with Mo)", "on_the_relaxed_bare_face": "each element's outermost atom lies at a depth of 0.0 Å for Mo and 0.7 Å for C", "bare_work_function_eV": 4.05}, "film": {"formula": "Pd", "space_group": "Fm-3m", "lattice_lengths_A": [3.897, 3.897, 3.897], "face": "(110)", "cells_in_the_ending": 1, "outer_planes_before_relaxing": "Pd, Pd at 1.4 Å, Pd at 2.8 Å", "note": "The lattice lengths are the unstrained crystal's, and the bare levels the strained film's.", "bare_work_function_eV": 4.89}, "fit": "8 cells of Pd(110) on 2 of Mo₂C(101), with [1-12] along [1-1-1], in 85.0 Å² and 156 atoms; the film is strained by +2.0% and −3.0% in the plane and +1.1% along its normal", "values": {"work_of_separation_J_per_m2": 4.53, "shortest_distance_across_A": 2.16, "contact_potential_eV": 0.84}, "standard_errors": {}, "definitions": {"work_of_separation_J_per_m2": "The energy to part the interface into two relaxed slabs, with the film still strained.", "shortest_distance_across_A": "The shortest distance between an atom of the substrate and one of the film.", "contact_potential_eV": "The film's work function less the substrate's, on the bare faces that join."}, "search": ["the learned potential PET-MAD, with D3's dispersion, relaxed 48 placings of 3 pairs of endings, and has a work of separation of 4.46 J/m² for this one", "Mo₂C ends, before relaxing and in one cell of its face, in Mo, Mo₂C₂ at 1.3 Å, Mo₂ at 1.7 Å, Mo₂C₂ at 3.1 Å (the cut goes through a plane of Mo₂C₂, and leaves it partly filled, with Mo)"], "other_endings": ["in the same DFT with Mo₂C ending in Mo₂C₂, Mo₂ at 0.6 Å, Mo₂C₂ at 1.9 Å, Mo₂ at 2.3 Å, which ranks 0.67 J/m² behind: contact potential +0.53 eV and work of separation 3.75 J/m², with a bare work function of 4.36 eV for Mo₂C and Pd–C nearest across (its joined cell's furthest atom, of Pd, moved 0.51 Å)", "in the same DFT with Mo₂C ending in MoC₂, Mo₂ at 0.5 Å, Mo₂C₂ at 1.9 Å, Mo₂ at 2.3 Å (the cut goes through a plane of Mo₂C₂, and leaves it partly filled, with MoC₂), which ranks 0.68 J/m² behind: contact potential +0.42 eV and work of separation 3.84 J/m², with a bare work function of 4.47 eV for Mo₂C and Pd–C nearest across (its joined cell's furthest atom, of Pd, moved 1.85 Å; less sure, for a rearranged joined cell)"], "bonding": "shortest distance across 2.16 Å (Pd–C, the film's atom first); contacts within 1.17 times their covalent radii and 0.7 Å of both atoms' shortest: Pd–C 3.5 per nm² at 2.16–2.32 Å, Pd–Mo 32.9 per nm² at 2.42–3.14 Å", "structure": {"cell_A": [[6.046, 7.029, 0.0], [-6.046, 7.029, 0.0], [0.0, 0.0, 38.4]], "symbols": "Mo C C Mo Mo Mo Mo C C Mo Mo Mo Mo C C Mo Mo Mo Mo C C Mo Mo Mo Mo C C Mo Mo Mo Mo C C Mo Mo Mo Mo C C Mo Mo Mo Mo C C Mo Mo Mo Mo C C Mo Mo Mo Mo C C Mo Mo Mo Mo C C Mo Mo Mo Mo C C Mo Mo Mo Mo C C Mo Mo Mo Mo C C Mo Mo Mo Pd Pd Pd Pd Pd Pd Pd Pd Pd Pd Pd Pd Pd Pd Pd Pd Pd Pd Pd Pd Pd Pd Pd Pd Pd Pd Pd Pd Pd Pd Pd Pd Pd Pd Pd Pd Pd Pd Pd Pd Pd Pd Pd Pd Pd Pd Pd Pd Pd Pd Pd Pd Pd Pd Pd Pd Pd Pd Pd Pd Pd Pd Pd Pd Pd Pd Pd Pd Pd Pd Pd Pd", "substrate_atoms": 84, "positions_from_the_learned_potential_A": [[-0.73, 9.93, 7.49], [-2.14, 8.5, 7.32], [-0.68, 11.96, 7.52], [-0.77, 6.96, 7.86], [-3.56, 7.22, 8.0], [3.72, 4.95, 8.93], [0.75, 4.89, 9.05], [2.25, 3.49, 9.12], [0.76, 6.98, 9.22], [0.73, 2.06, 9.43], [-2.31, 9.09, 9.43], [2.27, 6.82, 10.67], [5.28, 6.84, 10.7], [3.78, 5.37, 10.95], [-0.76, 8.91, 10.94], [-0.7, 10.99, 11.2], [2.29, 3.91, 11.28], [-2.29, 8.77, 12.4], [0.74, 1.71, 12.44], [-3.76, 7.31, 12.7], [0.74, 3.79, 12.7], [0.74, 5.87, 12.96], [3.76, 5.84, 13.0], [2.28, 3.69, 14.15], [-0.73, 10.66, 14.2], [-2.3, 9.24, 14.43], [-0.74, 12.75, 14.44], [-0.75, 7.81, 14.71], [-3.75, 7.76, 14.77], [3.82, 5.59, 15.94], [0.7, 5.59, 15.92], [2.27, 4.2, 16.2], [-5.27, 7.64, 16.23], [0.77, 2.72, 16.51], [-2.3, 9.74, 16.48], [-3.78, 7.33, 17.68], [-0.91, 7.53, 17.54], [3.87, 6.04, 18.11], [-0.9, 9.54, 18.09], [-0.66, 11.57, 18.11], [2.26, 4.72, 18.21], [-3.15, 9.38, 18.99], [-0.73, 2.9, 7.49], [3.9, 8.5, 7.32], [-0.68, 4.93, 7.52], [5.28, 6.96, 7.86], [2.48, 7.22, 8.0], [-2.32, 4.95, 8.93], [0.75, 11.92, 9.05], [2.25, 10.52, 9.12], [-5.29, 6.98, 9.22], [0.73, 9.09, 9.43], [3.74, 9.09, 9.43], [-3.77, 6.82, 10.67], [-0.76, 6.84, 10.7], [-2.27, 5.37, 10.95], [-0.76, 1.88, 10.94], [-0.7, 3.96, 11.2], [2.29, 10.94, 11.28], [3.76, 8.77, 12.4], [0.74, 8.74, 12.44], [2.28, 7.31, 12.7], [0.74, 10.82, 12.7], [0.74, 12.9, 12.96], [-2.29, 5.84, 13.0], [2.27, 10.66, 14.15], [-0.73, 3.62, 14.18], [3.78, 9.2, 14.41], [-0.75, 5.72, 14.42], [5.34, 7.79, 14.73], [2.26, 7.78, 14.74], [-2.3, 5.58, 15.83], [0.73, 12.57, 15.94], [2.28, 11.11, 16.17], [0.72, 7.66, 16.21], [0.67, 9.75, 16.46], [3.78, 9.6, 16.44], [2.37, 7.5, 17.5], [5.25, 7.51, 17.6], [-2.22, 6.02, 17.95], [-0.7, 2.55, 17.93], [-0.7, 4.64, 18.08], [-3.5, 4.47, 18.16], [-2.13, 2.57, 19.32], [-1.18, 8.93, 31.08], [-3.45, 9.8, 29.79], [-1.18, 8.93, 28.38], [-3.45, 9.81, 26.99], [-1.18, 8.93, 25.63], [-3.47, 9.78, 24.28], [-1.17, 8.87, 22.84], [-3.46, 9.71, 21.57], [-1.02, 8.73, 20.17], [-4.2, 5.41, 31.08], [-0.42, 13.32, 29.79], [-4.2, 5.41, 28.38], [-0.42, 13.32, 26.99], [-4.2, 5.41, 25.63], [-0.4, 13.31, 24.29], [-4.17, 5.43, 22.75], [-0.52, 13.34, 21.61], [1.18, 12.57, 19.86], [-1.93, 11.56, 31.08], [1.84, 5.41, 29.79], [-1.94, 11.56, 28.38], [1.84, 5.41, 26.99], [-1.94, 11.56, 25.63], [1.8, 5.42, 24.26], [-1.92, 11.5, 22.98], [1.93, 5.41, 21.58], [-1.93, 11.46, 20.33], [-4.96, 8.05, 31.08], [-1.18, 1.9, 29.79], [-4.96, 8.05, 28.38], [-1.18, 1.9, 26.99], [-4.96, 8.05, 25.63], [-1.18, 1.92, 24.27], [-4.98, 8.03, 22.86], [-1.21, 1.92, 21.55], [0.79, 1.06, 19.9], [3.36, 7.17, 31.08], [1.09, 8.05, 29.79], [3.35, 7.17, 28.38], [1.09, 8.05, 26.99], [3.35, 7.17, 25.63], [1.07, 8.03, 24.22], [3.37, 7.18, 22.94], [1.27, 8.08, 21.54], [3.42, 7.07, 19.99], [0.33, 3.66, 31.08], [-1.93, 4.53, 29.79], [0.33, 3.66, 28.38], [-1.94, 4.53, 26.99], [0.33, 3.66, 25.63], [-1.93, 4.58, 24.17], [0.29, 3.69, 22.86], [-2.05, 4.56, 20.96], [0.54, 3.7, 20.14], [2.6, 9.81, 31.08], [0.33, 10.68, 29.79], [2.6, 9.81, 28.38], [0.33, 10.68, 26.99], [2.6, 9.81, 25.63], [0.38, 10.67, 24.23], [2.66, 9.88, 22.82], [0.41, 10.65, 21.48], [1.32, 9.35, 19.18], [-0.42, 6.29, 31.08], [-2.69, 7.17, 29.79], [-0.42, 6.29, 28.38], [-2.69, 7.17, 26.99], [-0.43, 6.29, 25.63], [-2.69, 7.16, 24.17], [-0.52, 6.28, 22.59], [-2.88, 7.12, 21.13], [0.58, 6.48, 19.53]], "relaxed_positions_A": [[-0.73, 9.93, 7.49], [-2.14, 8.5, 7.32], [-0.68, 11.96, 7.52], [-0.77, 6.96, 7.86], [-3.56, 7.22, 8.0], [3.72, 4.95, 8.93], [0.75, 4.89, 9.05], [2.25, 3.49, 9.12], [0.76, 6.98, 9.22], [0.73, 2.06, 9.43], [-2.31, 9.09, 9.43], [2.27, 6.82, 10.67], [5.28, 6.84, 10.7], [3.78, 5.37, 10.95], [-0.76, 8.91, 10.94], [-0.7, 10.99, 11.2], [2.29, 3.91, 11.28], [-2.29, 8.77, 12.4], [0.74, 1.71, 12.44], [-3.76, 7.31, 12.7], [0.74, 3.79, 12.7], [0.74, 5.87, 12.96], [3.76, 5.84, 13.0], [2.28, 3.67, 14.15], [-0.74, 10.66, 14.18], [-2.29, 9.23, 14.43], [-0.74, 12.75, 14.44], [-0.73, 7.82, 14.71], [-3.76, 7.75, 14.77], [3.76, 5.61, 15.88], [0.72, 5.59, 15.92], [2.25, 4.19, 16.21], [-5.29, 7.66, 16.22], [0.72, 2.74, 16.52], [-2.3, 9.75, 16.47], [-3.75, 7.39, 17.63], [-0.9, 7.54, 17.56], [3.83, 6.09, 18.06], [-0.87, 9.51, 18.12], [-0.76, 11.57, 18.02], [2.28, 4.72, 18.23], [-3.12, 9.37, 19.02], [-0.73, 2.9, 7.49], [3.9, 8.5, 7.32], [-0.68, 4.93, 7.52], [5.28, 6.96, 7.86], [2.48, 7.22, 8.0], [-2.32, 4.95, 8.93], [0.75, 11.92, 9.05], [2.25, 10.52, 9.12], [-5.29, 6.98, 9.22], [0.73, 9.09, 9.43], [3.74, 9.09, 9.43], [-3.77, 6.82, 10.67], [-0.76, 6.84, 10.7], [-2.27, 5.37, 10.95], [-0.76, 1.88, 10.94], [-0.7, 3.96, 11.2], [2.29, 10.94, 11.28], [3.76, 8.77, 12.4], [0.74, 8.74, 12.44], [2.28, 7.31, 12.7], [0.74, 10.82, 12.7], [0.74, 12.9, 12.96], [-2.29, 5.84, 13.0], [2.27, 10.67, 14.17], [-0.71, 3.63, 14.2], [3.78, 9.22, 14.42], [-0.75, 5.72, 14.44], [5.32, 7.8, 14.73], [2.25, 7.79, 14.74], [-2.29, 5.59, 15.86], [0.71, 12.57, 15.93], [2.27, 11.15, 16.19], [0.73, 7.65, 16.24], [0.69, 9.74, 16.45], [3.77, 9.64, 16.46], [2.36, 7.58, 17.58], [5.26, 7.53, 17.63], [-2.23, 6.06, 18.02], [-0.71, 2.53, 18.0], [-0.74, 4.63, 18.11], [-3.5, 4.51, 18.2], [-2.23, 2.53, 19.32], [-1.16, 8.86, 31.13], [-3.42, 9.74, 29.83], [-1.16, 8.86, 28.42], [-3.43, 9.74, 27.03], [-1.16, 8.86, 25.67], [-3.45, 9.73, 24.31], [-1.15, 8.8, 22.89], [-3.43, 9.64, 21.58], [-1.06, 8.58, 20.24], [-4.18, 5.35, 31.13], [-0.4, 13.26, 29.83], [-4.18, 5.35, 28.42], [-0.4, 13.26, 27.03], [-4.18, 5.35, 25.67], [-0.38, 13.25, 24.34], [-4.16, 5.35, 22.81], [-0.49, 13.31, 21.7], [1.01, 12.42, 19.84], [-1.91, 11.5, 31.13], [1.87, 5.35, 29.83], [-1.91, 11.5, 28.42], [1.87, 5.35, 27.03], [-1.91, 11.5, 25.67], [1.8, 5.36, 24.27], [-1.91, 11.45, 23.01], [1.95, 5.34, 21.57], [-1.84, 11.38, 20.36], [-4.93, 7.99, 31.13], [-1.16, 1.83, 29.83], [-4.94, 7.99, 28.42], [-1.16, 1.84, 27.03], [-4.94, 7.99, 25.67], [-1.15, 1.86, 24.28], [-4.95, 7.98, 22.91], [-1.2, 1.87, 21.5], [0.88, 0.95, 19.92], [3.38, 7.11, 31.13], [1.11, 7.98, 29.83], [3.38, 7.11, 28.42], [1.11, 7.99, 27.03], [3.38, 7.11, 25.67], [1.09, 7.97, 24.23], [3.38, 7.13, 22.95], [1.32, 8.03, 21.48], [3.49, 6.98, 20.0], [0.36, 3.59, 31.13], [-1.91, 4.47, 29.83], [0.35, 3.59, 28.42], [-1.91, 4.47, 27.03], [0.35, 3.59, 25.67], [-1.88, 4.51, 24.21], [0.31, 3.62, 22.84], [-2.03, 4.48, 20.97], [0.58, 3.61, 20.1], [2.62, 9.74, 31.13], [0.36, 10.62, 29.83], [2.62, 9.74, 28.42], [0.35, 10.62, 27.03], [2.62, 9.74, 25.67], [0.4, 10.6, 24.28], [2.7, 9.82, 22.84], [0.4, 10.56, 21.59], [1.16, 9.47, 19.15], [-0.4, 6.23, 31.13], [-2.67, 7.11, 29.83], [-0.4, 6.23, 28.42], [-2.67, 7.11, 27.03], [-0.4, 6.23, 25.67], [-2.66, 7.09, 24.21], [-0.5, 6.22, 22.55], [-2.89, 6.99, 21.21], [0.62, 6.41, 19.5]], "largest_force_eV_per_A": 0.094}, "notes_on_the_results": {"warnings": ["The joined cell has rearranged, moving an atom of Pd in Pd by 1.8 Å, and another search could end elsewhere."]}, "run_times": ["structure search with the learned potential PET-MAD and D3 (156 atoms): 392 s on 16 vCPUs (AMD EPYC).", "r²SCAN+rVV10 relaxation of a slab in our DFT code, 7 runs (72 to 156 atoms): 36 to 925 s each on 16 vCPUs (AMD EPYC).", "r²SCAN+rVV10 single point of a slab in our DFT code, 7 runs (72 to 156 atoms): 55 to 827 s each on 16 vCPUs (AMD EPYC, Intel Xeon)."]}